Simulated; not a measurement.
{"formula": "Y3MoO7", "space_group": "C222_1", "property": "infrared spectrum", "method": {"name": "r²SCAN+U (U = 2.7 eV on Mo), from the harmonic vibrations at Γ and the Born charges, with those charges from Berry phases, and with the electronic permittivity in HSE06", "program": "dft", "known_error": "In our tests of r²SCAN on 200 measured infrared and Raman lines of 41 crystals, half of the frequencies were within 1.6% and nine in ten within 7%, soft ones worst, but no intensity was compared with a measurement; none of those tests was on a magnet."}, "notes": ["In our tests HSE06's electronic permittivity was 5% below the measured one in MnO, and 7 to 25% below PBEsol+U's in four oxides.", "By symmetry, the optical modes are 14A, seen in Raman spectra alone; and 18B1 + 15B2 + 16B3, seen in both Raman and infrared spectra.", "The lines are at their harmonic, transverse frequencies, and a negative one is imaginary. Stability away from Γ wasn't calculated. Intensities are areas, averaged over directions and for a mole of the formula as it's written. A relative one has the largest as 100, and is null where symmetry forbids the line. Brackets give the direction of the field that is absorbed. Only the main shares of the kinetic energy are given. A line with no motion named may still stretch bonds.", "The remaining notes are on the crystal's structure and ground state.", "The gap in r²SCAN+U may be too narrow, but a U on Mo or W can also open a gap in a crystal that is really a metal.", "r²SCAN+U can choose the wrong magnetic order, or give one to a crystal that really has none.", "A U can give moments to a compound with one d electron that really has none, as it does the metal SrVO₃, and VO₂, whose ions really pair."], "caution": "Some of these results are doubtful; see the notes after them.", "structure": {"cell": {"a": 7.446, "b": 10.436, "c": 7.406}, "sites": [["Y", "4a", 0.0251, 0, 0], ["Y", "8c", 0.2321, 0.2675, 0.7545], ["Mo", "4a", 0.5017, 0, 0], ["O", "4b", 0, 0.1306, 0.25], ["O", "4b", 0, 0.5727, 0.25], ["O", "4b", 0, 0.8631, 0.25], ["O", "8c", 0.1872, 0.375, 0.0354], ["O", "8c", 0.2026, 0.3782, 0.4736]], "relaxed_in": "r²SCAN+U (U = 2.7 eV on Mo)", "starting_structure": "a calculated one from the Alexandria database"}, "values": {"infrared_active_lines": 49, "strongest_line_cm-1": null, "as_calculated_for_the_unstable_structure": {"strongest_line_cm-1": 284, "its_intensity_km_per_mol": 2018, "total_intensity_km_per_mol": 13559, "highest_polar_longitudinal_frequency_cm-1": 815, "lines": [{"frequency_cm-1": -69, "symmetry": "B2 (∥ b)", "relative_intensity": 0, "raman_active": true, "kinetic_energy": "O 51%, Y 49%"}, {"frequency_cm-1": 46, "symmetry": "B1 (∥ c)", "relative_intensity": 0, "raman_active": true, "kinetic_energy": "O 72%, Y 28%"}, {"frequency_cm-1": 86, "symmetry": "A", "relative_intensity": null, "raman_active": true, "kinetic_energy": "Y 92%"}, {"frequency_cm-1": 95, "symmetry": "B3 (∥ a)", "relative_intensity": 7, "raman_active": true, "kinetic_energy": "Y 88%"}, {"frequency_cm-1": 104, "symmetry": "B2 (∥ b)", "relative_intensity": 7, "raman_active": true, "kinetic_energy": "Y 62%, Mo 28%"}, {"frequency_cm-1": 113, "symmetry": "A", "relative_intensity": null, "raman_active": true, "kinetic_energy": "Y 71%, O 15%"}, {"frequency_cm-1": 115, "symmetry": "B1 (∥ c)", "relative_intensity": 0, "raman_active": true, "kinetic_energy": "Y 73%, Mo 23%"}, {"frequency_cm-1": 137, "symmetry": "B1 (∥ c)", "relative_intensity": 0, "raman_active": true, "kinetic_energy": "Y 67%, O 17%, Mo 15%"}, {"frequency_cm-1": 140, "symmetry": "B3 (∥ a)", "relative_intensity": 33, "raman_active": true, "kinetic_energy": "Y 72%, O 20%"}, {"frequency_cm-1": 151, "symmetry": "B2 (∥ b)", "relative_intensity": 46, "raman_active": true, "kinetic_energy": "O 72%, Y 28%"}, {"frequency_cm-1": 152, "symmetry": "B1 (∥ c)", "relative_intensity": 3, "raman_active": true, "kinetic_energy": "Y 65%, Mo 24%"}, {"frequency_cm-1": 165, "symmetry": "B1 (∥ c)", "relative_intensity": 2, "raman_active": true, "kinetic_energy": "Y 74%"}, {"frequency_cm-1": 174, "symmetry": "A", "relative_intensity": null, "raman_active": true, "kinetic_energy": "Y 86%"}, {"frequency_cm-1": 175, "symmetry": "B1 (∥ c)", "relative_intensity": 0, "raman_active": true, "kinetic_energy": "Y 64%, O 24%"}, {"frequency_cm-1": 177, "symmetry": "A", "relative_intensity": null, "raman_active": true, "kinetic_energy": "Mo 37%, O 32%, Y 31%"}, {"frequency_cm-1": 192, "symmetry": "B1 (∥ c)", "relative_intensity": 1, "raman_active": true, "kinetic_energy": "Mo 54%, Y 28%, O 18%"}, {"frequency_cm-1": 201, "symmetry": "B3 (∥ a)", "relative_intensity": 22, "raman_active": true, "kinetic_energy": "Y 48%, O 29%, Mo 24%"}, {"frequency_cm-1": 227, "symmetry": "B2 (∥ b)", "relative_intensity": 9, "raman_active": true, "kinetic_energy": "Y 74%, O 25%"}, {"frequency_cm-1": 227, "symmetry": "B1 (∥ c)", "relative_intensity": 15, "raman_active": true, "kinetic_energy": "O 77%"}, {"frequency_cm-1": 230, "symmetry": "B3 (∥ a)", "relative_intensity": 0, "raman_active": true, "kinetic_energy": "Y 92%"}, {"frequency_cm-1": 237, "symmetry": "B2 (∥ b)", "relative_intensity": 16, "raman_active": true, "kinetic_energy": "Y 52%, O 43%"}, {"frequency_cm-1": 241, "symmetry": "A", "relative_intensity": null, "raman_active": true, "kinetic_energy": "Y 84%, O 16%"}, {"frequency_cm-1": 257, "symmetry": "B1 (∥ c)", "relative_intensity": 1, "raman_active": true, "kinetic_energy": "O 99%"}, {"frequency_cm-1": 258, "symmetry": "B2 (∥ b)", "relative_intensity": 4, "raman_active": true, "kinetic_energy": "Y 41%, O 30%, Mo 28%"}, {"frequency_cm-1": 269, "symmetry": "B2 (∥ b)", "relative_intensity": 5, "raman_active": true, "kinetic_energy": "Mo 43%, O 31%, Y 27%"}, {"frequency_cm-1": 272, "symmetry": "B3 (∥ a)", "relative_intensity": 0, "raman_active": true, "kinetic_energy": "O 92%"}, {"frequency_cm-1": 284, "symmetry": "B1 (∥ c)", "relative_intensity": 100, "raman_active": true, "kinetic_energy": "O 81%, Y 17%"}, {"frequency_cm-1": 299, "symmetry": "B1 (∥ c)", "relative_intensity": 12, "raman_active": true, "kinetic_energy": "O 83%"}, {"frequency_cm-1": 301, "symmetry": "B2 (∥ b)", "relative_intensity": 4, "raman_active": true, "kinetic_energy": "Y 38%, O 33%, Mo 29%"}, {"frequency_cm-1": 311, "symmetry": "A", "relative_intensity": null, "raman_active": true, "kinetic_energy": "O 95%"}, {"frequency_cm-1": 314, "symmetry": "B2 (∥ b)", "relative_intensity": 63, "raman_active": true, "kinetic_energy": "O 76%, Y 23%"}, {"frequency_cm-1": 314, "symmetry": "B3 (∥ a)", "relative_intensity": 1, "raman_active": true, "kinetic_energy": "O 97%"}, {"frequency_cm-1": 319, "symmetry": "A", "relative_intensity": null, "raman_active": true, "kinetic_energy": "O 95%"}, {"frequency_cm-1": 331, "symmetry": "B3 (∥ a)", "relative_intensity": 0, "raman_active": true, "kinetic_energy": "O 89%"}, {"frequency_cm-1": 339, "symmetry": "B2 (∥ b)", "relative_intensity": 3, "raman_active": true, "kinetic_energy": "O 75%, Y 23%"}, {"frequency_cm-1": 344, "symmetry": "A", "relative_intensity": null, "raman_active": true, "kinetic_energy": "O 80%, Y 19%"}, {"frequency_cm-1": 355, "symmetry": "A", "relative_intensity": null, "raman_active": true, "kinetic_energy": "O 61%, Mo 33%"}, {"frequency_cm-1": 356, "symmetry": "B1 (∥ c)", "relative_intensity": 18, "raman_active": true, "kinetic_energy": "O 94%"}, {"frequency_cm-1": 362, "symmetry": "B3 (∥ a)", "relative_intensity": 43, "raman_active": true, "kinetic_energy": "O 84%"}, {"frequency_cm-1": 376, "symmetry": "B3 (∥ a)", "relative_intensity": 84, "raman_active": true, "kinetic_energy": "O 75%, Mo 17%"}, {"frequency_cm-1": 389, "symmetry": "B1 (∥ c)", "relative_intensity": 0, "raman_active": true, "kinetic_energy": "O 97%"}, {"frequency_cm-1": 390, "symmetry": "B3 (∥ a)", "relative_intensity": 0, "raman_active": true, "kinetic_energy": "O 99%"}, {"frequency_cm-1": 404, "symmetry": "B2 (∥ b)", "relative_intensity": 9, "raman_active": true, "kinetic_energy": "O 81%, Y 17%"}, {"frequency_cm-1": 418, "symmetry": "A", "relative_intensity": null, "raman_active": true, "kinetic_energy": "O 98%"}, {"frequency_cm-1": 432, "symmetry": "B1 (∥ c)", "relative_intensity": 0, "raman_active": true, "kinetic_energy": "O 95%"}, {"frequency_cm-1": 443, "symmetry": "A", "relative_intensity": null, "raman_active": true, "kinetic_energy": "O 100%"}, {"frequency_cm-1": 450, "symmetry": "B2 (∥ b)", "relative_intensity": 27, "raman_active": true, "kinetic_energy": "O 81%, Mo 18%"}, {"frequency_cm-1": 457, "symmetry": "B2 (∥ b)", "relative_intensity": 1, "raman_active": true, "kinetic_energy": "O 95%"}, {"frequency_cm-1": 458, "symmetry": "B3 (∥ a)", "relative_intensity": 6, "raman_active": true, "kinetic_energy": "O 91%"}, {"frequency_cm-1": 482, "symmetry": "B1 (∥ c)", "relative_intensity": 27, "raman_active": true, "kinetic_energy": "O 91%", "motion": "stretches Mo–O"}, {"frequency_cm-1": 487, "symmetry": "B1 (∥ c)", "relative_intensity": 0, "raman_active": true, "kinetic_energy": "O 100%"}, {"frequency_cm-1": 489, "symmetry": "B3 (∥ a)", "relative_intensity": 16, "raman_active": true, "kinetic_energy": "O 97%"}, {"frequency_cm-1": 493, "symmetry": "B2 (∥ b)", "relative_intensity": 24, "raman_active": true, "kinetic_energy": "O 83%"}, {"frequency_cm-1": 505, "symmetry": "B3 (∥ a)", "relative_intensity": 0, "raman_active": true, "kinetic_energy": "O 93%"}, {"frequency_cm-1": 541, "symmetry": "A", "relative_intensity": null, "raman_active": true, "kinetic_energy": "O 98%"}, {"frequency_cm-1": 549, "symmetry": "A", "relative_intensity": null, "raman_active": true, "kinetic_energy": "O 95%", "motion": "stretches Mo–O"}, {"frequency_cm-1": 587, "symmetry": "B2 (∥ b)", "relative_intensity": 17, "raman_active": true, "kinetic_energy": "O 90%"}, {"frequency_cm-1": 607, "symmetry": "B3 (∥ a)", "relative_intensity": 13, "raman_active": true, "kinetic_energy": "O 98%"}, {"frequency_cm-1": 633, "symmetry": "B1 (∥ c)", "relative_intensity": 20, "raman_active": true, "kinetic_energy": "O 99%", "motion": "stretches Mo–O"}, {"frequency_cm-1": 637, "symmetry": "B3 (∥ a)", "relative_intensity": 8, "raman_active": true, "kinetic_energy": "O 98%", "motion": "stretches Mo–O"}, {"frequency_cm-1": 645, "symmetry": "B1 (∥ c)", "relative_intensity": 0, "raman_active": true, "kinetic_energy": "O 99%", "motion": "stretches Mo–O"}, {"frequency_cm-1": 756, "symmetry": "A", "relative_intensity": null, "raman_active": true, "kinetic_energy": "O 100%", "motion": "stretches Mo–O"}, {"frequency_cm-1": 814, "symmetry": "B3 (∥ a)", "relative_intensity": 0, "raman_active": true, "kinetic_energy": "O 99%", "motion": "stretches Mo–O"}]}}, "ground_state": {"method": "r²SCAN+U", "program": "dft", "energy_above_hull_meV_per_atom": 1, "magnetic_order": "ferromagnetic", "kind_of_order_is_decided_in_this_method": false}, "notes_on_the_results": {"notes": ["The second strongest line, at 376 cm⁻¹, is 84% as strong as the strongest, so a small error could make them change places. No line or strength counts as a value, since the structure is unstable.", "The Born charges, as means over directions and each element's atoms, are 3.98 for Y, 6.80 for Mo and −2.68 for O.", "An imaginary frequency means that in r²SCAN+U the crystal would distort along that vibration. Moving the atoms along the vibration at 69i cm⁻¹ would lower the space group to C2.", "The remaining notes are on the crystal's structure and ground state.", "The magnetic order is undecided, since the lowest states are too close to rank with confidence.", "The gap depends on the order: in r²SCAN+U and on the same k-points, another state, with opposed spins and no net moment, has a gap that is 0.17 eV wider."]}, "run_times": {"this_property": ["r²SCAN+U finite-difference Γ-point phonons with their ground state (22 atoms, 72 k-points, spin-polarised): 19 min on 16 vCPUs (AMD EPYC).", "r²SCAN+U single point with Berry-phase polarisation, 37 runs (22 atoms, 180 k-points, spin-polarised): 87 s to 4.3 min each on 16 vCPUs, summing to 1.9 h.", "HSE06 single point (22 atoms, 32 k-points, spin-polarised): 3.7 min on 16 vCPUs (AMD EPYC).", "HSE06 DFPT permittivity and Born charges with their ground state (22 atoms, 32 k-points, spin-polarised): 41 min on 32 vCPUs (AMD EPYC).", "Together these used 59 vCPU-hours."]}}